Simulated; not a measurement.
{"formula": "GaHfTe", "space_group": "P4/nmm", "property": "optical response and colour of a metal", "method": {"name": "r²SCAN", "program": "dft", "known_error": "In our tests on 21 metals, its reflectance near 633 nm missed the measured one by 4 percentage points in the median, but by 19 to 28 in copper, TiN and AuAl₂, and in an earlier test by 38 in VN."}, "notes": ["The spectrum is that of independent particles, without local fields or spin–orbit coupling. The free electrons' damping isn't calculated, but taken as 0.1 eV. The transitions between bands are smeared by 0.1 eV, and their lifetimes, which would smooth peaks and dips, are left out.", "A reflectance is a flat surface's at normal incidence, and the colour is that of its mirror reflection in daylight. They and ε are means over polarisations. The film is free-standing and has that mean ε, and the sunlight is AM1.5G. The sphere is far smaller than the wavelength, and a value for a range is a mean over photon energy. The dip is the lowest clear local minimum from 390 to 750 nm, and its place is only rough.", "The lowest plasmon is taken as the first energy at which ε₁ rises through zero with an ε₂ under 2, or under 5 if that zero is sharp. The strongest peak of energy loss can lie far higher. Over 8 eV ε₁ often grazes zero, so the plasmon can be many eV wide, and another zero could have counted. Its energy hasn't been tested against measurement."], "values": {"unscreened_plasma_energy_of_free_electrons_eV": 4.66, "least_unscreened_plasma_energy_over_polarisations_eV": 2.75, "polarisation_of_plasmon_and_onset": "across c", "lowest_plasmon_eV": 17.54, "interband_onset_eV": null, "reflectance_percent": {"450 nm": 40, "550 nm": 35, "633 nm": 34, "650 nm": 35}, "permittivity_at_633_nm": {"ε1": 5.2, "ε2": 9.0}, "dip_in_reflectance": {"wavelength_nm": 600, "reflectance_percent": 33}, "interband_ε2": {"0.5 eV": 19, "0.75 eV": 24, "1 eV": 20, "1.25 eV": 15, "1.5 eV": 12, "2 eV": 8.5, "3 eV": 16, "5 eV": 12}, "colour_CIELAB": {"L*": 66, "a*": -1, "b*": -6, "C*": 6}, "sunlight_absorbed_by_an_opaque_piece_percent": 50, "daylight_through_a_10_nm_film_percent": 40, "width_of_hyperbolic_range_eV": 0.0, "absorption_of_a_small_sphere_in_water_um2_per_um3": {"400 to 700 nm": 11, "700 to 1350 nm": 9.7}, "mean_interband_ε2_from_800_to_2500_nm": 18}, "structure": {"origin_choice": 2, "cell": {"a": 3.838, "c": 8.732}, "sites": [["Ga", "2a", 0.75, 0.25, 0], ["Hf", "2c", 0.25, 0.25, 0.2526], ["Te", "2c", 0.25, 0.25, 0.6257]], "relaxed_in": "r²SCAN", "starting_structure": "a calculated one from the Alexandria database"}, "ground_state": {"method": "r²SCAN", "program": "dft", "energy_above_hull_meV_per_atom": 120, "magnetic_order": "none"}, "notes_on_the_results": {"notes": ["The free electrons' plasma energy is 4.66 eV (5.4 across c and 2.7 along c). The plasmon is given for light polarised across c, where the crystal conducts best. That polarisation's ε₁ first rises through zero at 1.69 eV, but with an ε₂ of 7.4 that is too damped to count as a plasmon. The lowest zero that is sharp, or has little loss, is the plasmon at 17.54 eV.", "Up to 8 eV, the mean ε₂ of the transitions between bands has a local peak of 18 at 3.4 eV. For light polarised across c, the ε₂ of the transitions between bands is already over 1 at 0.3 eV, the lowest energy that is looked at, so no onset is given. A clear window, in which it stays under 1 just above the plasmon, is looked for only where the plasmon lies under 5 eV.", "At 633 nm, depending on the polarisation, it reflects 31% across c and 40% along c, a contrast of 9 points.", "Between 0.5 and 5 eV, a small sphere of it in water absorbs with its most prominent peak at 1.64 eV, where its cross-section for each volume is 17 μm² per μm³ and ε is −1.1 + 7.7i for the polarisation that absorbs most. By 5 eV that cross-section has risen further, to 40. The sphere's plasmon needs ε₁ near −3.5 and a small ε₂.", "From 0.54 eV to 1.69 eV, ε₁ is negative for one polarisation and positive for another, and that is the widest of several such stretches. But to count as hyperbolic it has to be larger in size than ε₂ in both, and no such range is 0.05 eV wide. Within that stretch it comes nearest at 0.72 eV, where ε is −37 + 31i across c and 17 + 25i along c."]}, "run_times": {"this_property": ["r²SCAN single point with independent-particle optics (6 atoms, 486 k-points, 104 bands, k·p interpolation between the k-points): 2.1 min on 4 vCPUs (Intel Xeon)."]}}